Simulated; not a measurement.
{"formula": "CsAgAl2Cl8", "space_group": "P-3", "property": "Bader charges", "method": {"name": "r²SCAN+rVV10, with Bader's analysis of the density", "program": "our DFT code", "known_error": "In our tests on over 100 crystals, our DFT code's and VASP's mean charges of an element differed by 0.01 e in the median, and by about 0.3 e at most, in perchlorates, where our DFT code's match a calculation with all the electrons."}, "notes": ["A Bader charge is not an oxidation state: in a salt it's usually smaller, and in an alloy it also counts how the atoms share the space.", "Our own script averages the atoms' charges, and gives any maximum of the density on a bond between two like atoms of a non-metal or metalloid to those atoms.", "The remaining notes are on the crystal's structure and ground state.", "r²SCAN+rVV10 puts Cu's and Ag's filled d levels too high, so such a compound's gap is typically 1 to 2 eV too narrow, and can close."], "structure": {"cell": {"a": 6.364, "c": 9.22}, "sites": [["Cs", "1a", 0, 0, 0], ["Ag", "1b", 0, 0, 0.5], ["Al", "2d", "1/3", "2/3", 0.2525], ["Cl", "2d", "1/3", "2/3", 0.0197], ["Cl", "6g", 0.0074, 0.3492, 0.3234]], "relaxed_in": "r²SCAN+rVV10", "starting_structure": "a calculated one from the Alexandria database"}, "values": {"mean_charges_e": {"Cs": 0.89, "Ag": 0.66, "Al": 2.46, "Cl": -0.81}, "mean_basin_volumes_Å3": {"Cs": 36.9, "Ag": 19.4, "Al": 4.5, "Cl": 32.2}}, "ground_state": {"method": "r²SCAN+rVV10", "program": "our DFT code", "energy_above_hull_meV_per_atom": 0, "magnetic_order": "none"}, "run_times": {"this_property": ["Our DFT code, r²SCAN+rVV10 single point with Bader charges (12 atoms, 150 k-points): 10 s on 16 vCPUs (Intel Xeon)."]}}